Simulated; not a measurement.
{"formula": "Li2GeO3", "space_group": "Cmc2_1", "property": "the optical frequencies, with the atoms that move in each", "method": {"name": "lattice dynamics at Γ, starting from the crystal as relaxed in PBE0", "program": "our DFT code", "run_in": "PBE0", "as_run": ["Our DFT code calculated the vibrations at Γ by perturbation theory in PBE0, for the relaxed crystal. The force constants come from a coarser k-mesh than usual, and are corrected by the change that r²SCAN shows between the two."], "in_general": "The harmonic frequencies at the zone centre of the primitive cell are calculated in the ground state's own method and magnetic order, for a metal or an insulator. They leave out the longitudinal shift, anharmonicity and the rest of the zone, so they can't show that a crystal is stable. Against 15 or more crystals' measurements, r²SCAN's and HSE06's highest frequency was typically 2 or 3% off, more if soft. Our DFT code gives the force constants, or VASP the forces on displaced atoms, from which our own scripts take them. The scripts impose the crystal's symmetry and the acoustic sum rule, and find the modes."}, "notes": ["Our DFT code calculated the vibrations at Γ by perturbation theory in PBE0, for the relaxed crystal. The force constants come from a coarser k-mesh than usual, and are corrected by the change that r²SCAN shows between the two."], "values": {"lowest_optical_vibration_at_Γ_in_cm⁻¹": 158, "highest_vibration_at_Γ_without_the_longitudinal_shift_in_cm⁻¹": 821}, "structure": {"cell": {"a": 9.601, "b": 5.461, "c": 4.859}, "sites": [["Li", "8b", 0.1766, 0.1564, 0], ["Ge", "4a", 0, 0.3214, 0.4888], ["O", "4a", 0, 0.3675, 0.8578], ["O", "8b", 0.1527, 0.1819, 0.3962]], "relaxed_in": "PBE0", "starting_structure": "a measured one from the Crystallography Open Database"}, "notes_on_the_results": {"notes": ["Optical vibrations at Γ in cm⁻¹, each with the element that has the largest share of its kinetic energy: 158 (62% Ge), 176 (52% Ge), 234 (84% O), 247 (82% O), 259 (72% Ge), 264 (38% Li), 290 (52% O), 300 (61% O), 308 (75% O), 327 (55% Li), 334 (65% Li), 352 (89% Li), 353 (61% Li), 361 (71% O), 392 (73% O), 403 (64% O), 413 (71% O), 428 (72% Li), 443 (78% Li), 453 (83% Li), 488 (72% Li), 488 (83% Li), 495 (90% Li), 496 (91% Li), 501 (81% O), 502 (76% Li), 569 (79% O), 695 (94% O), 737 (88% O), 808 (98% O), 817 (79% O), 818 (79% O), 821 (91% O). In a polar crystal these are the transverse frequencies.", "Each element's frequency in cm⁻¹, if one of its atoms moved in every primitive cell, all in step, with the other atoms held, as a root mean square over sites and directions: Li 413, Ge 367 and O 520. The root mean square of all the frequencies at Γ, with the three acoustic ones as zero, is 463 cm⁻¹."]}, "run_times": {"this_calculation": ["Our DFT code, PBE0 DFPT Γ-point phonons with their ground state (12 atoms, 36 k-points): 6.7 min on 16 vCPUs (Intel Xeon).", "Our DFT code, r²SCAN DFPT Γ-point phonons with their ground state, 2 runs (12 atoms): 97 s (96 k-points) and 1.7 min (36 k-points) on 16 vCPUs (Intel Xeon).", "Together these used 2.7 vCPU-hours."]}}